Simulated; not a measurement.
{"formula": "Li2Ag3OsO6", "space_group": "C2/m", "property": "magnetic ordering temperature, exchange couplings and magnons", "method": {"name": "r²SCAN linear response, with a classical Monte Carlo", "program": "The DFT code and UppASD 6.0.2", "known_error": "On insulators it came within a fifth of the measured ordering temperature for 10 of 16 in our first test, but within a quarter for only 3 of 11 in a second, where it gave 0.5 to 5 times the measured one."}, "notes": ["These values belong to the calculated collinear order, which may well not be the real one, and another order would have others.", "The spins are turned slightly, with all the electrons free to relax, and the energy is mapped on E = −Σ J e·e over pairs of unit vectors, so a positive J favours parallel spins.", "The magnons are from linear spin-wave theory without anisotropy.", "The response is on a k-mesh of 147 points, with 252 empty bands and a smearing of 0.05 eV.", "The Curie–Weiss temperature is much rougher than an ordering temperature, and can have the wrong sign where couplings compete.", "A coupling's neighbours are the number of such pairs that an atom of its first site has, on average.", "With the same couplings, quantum spins S would have mean-field and Curie–Weiss temperatures (S + 1)/S times as large as these classical ones.", "The values leave out spin–orbit coupling.", "The remaining notes are on the crystal's structure and ground state.", "The ground state's two gaps alone don't show whether spin–orbit coupling has inverted the bands.", "The magnetic orders were compared without spin–orbit coupling, which is strong on Os, and can change which is lowest.", "r²SCAN can choose the wrong magnetic order, or give one to a crystal that really has none."], "caution": "Some of these results are doubtful; see the notes after them.", "values": {"neel_temperature_K": null, "mean_field_temperature_K": 103, "curie_weiss_temperature_K": -59, "model_keeps_the_order": true, "magnon_bandwidth_meV": 85, "fastest_magnon_speed_km_per_s": 58, "slowest_magnon_speed_km_per_s": 6.8, "mean_spins_with_what_they_induce_μB": {"Os": 0.72}, "chief_couplings": [{"pair": "Os–Os", "distance_Å": 5.15, "neighbours": 4, "spins": "parallel", "J_meV": 1.3}, {"pair": "Os–Os", "distance_Å": 5.18, "neighbours": 2, "spins": "parallel", "J_meV": 0.7}, {"pair": "Os–Os", "distance_Å": 6.46, "neighbours": 2, "spins": "opposed", "J_meV": -10.0}, {"pair": "Os–Os", "distance_Å": 7.1, "neighbours": 2, "spins": "opposed", "J_meV": -1.6}, {"pair": "Os–Os", "distance_Å": 7.7, "neighbours": 4, "spins": "opposed", "J_meV": 0.8}, {"pair": "Os–Os", "distance_Å": 9.32, "neighbours": 2, "spins": "opposed", "J_meV": -0.7}]}, "structure": {"cell": {"a": 5.18, "b": 8.905, "c": 6.464, "beta": 105.74}, "sites": [["Li", "4g", 0, 0.1666, 0], ["Ag", "2c", 0, 0, 0.5], ["Ag", "4h", 0, 0.3351, 0.5], ["Os", "2b", 0, 0.5, 0], ["O", "4i", 0.1417, 0, 0.832], ["O", "8j", 0.0937, 0.3478, 0.8322]], "relaxed_in": "r²SCAN", "starting_structure": "a calculated one from the Alexandria database"}, "ground_state": {"method": "r²SCAN", "program": "dft", "energy_above_hull_meV_per_atom": 0, "magnetic_order": "antiferromagnetic"}, "notes_on_the_results": {"notes": ["In this calculation it is an insulator, with a gap of 0.25 eV. That is judged on a k-mesh, between whose points so narrow a gap may close.", "All of one atom's couplings add up to: Os +26.7 meV. In such a sum each counts as positive where it favours this order. The model fades them out between 7 and 14 Å, and each sum is of the faded ones, though the chief couplings are given whole. In the model, parallel spins lie 21 meV per spin above this order, with the structure held.", "In the model this order is stable against every small turn, so no spiral, canting or other order lies lower.", "In a classical Monte Carlo (UppASD) it orders at 55 K, against 103 K in mean field. In one direction the order has next to no stiffness, so the Monte Carlo's figure depends much on the shape of the sample that was simulated, and isn't given as a value.", "The remaining notes are on the crystal's structure and ground state.", "Without a U, the gap in r²SCAN of a compound with moments on an open d shell can be several times too narrow."]}, "run_times": {"this_property": ["r²SCAN single point (24 atoms, 54 k-points, spin-polarised, light settings): 7 s on 16 vCPUs (AMD EPYC).", "r²SCAN single point with exchange couplings (24 atoms, 147 k-points, spin-polarised): 7.0 min on 16 vCPUs (AMD EPYC).", "UppASD, classical Heisenberg Monte Carlo temperature scan with the model's ground state and spin waves (2 spins and 88 couplings per cell, supercells of some thousands of spins): 17 s on 16 vCPUs (Intel Xeon).", "Together these used 2.0 vCPU-hours."]}}